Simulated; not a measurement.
{"formula": "GaAl3N4", "space_group": "Pmn2_1", "property": "point defect", "of": {"defect": "interstitial N"}, "method": {"name": "HSE06 supercell at one k-point, with the atoms held where r²SCAN left them after a search in PBEsol, and corrected for its size", "program": "VASP 6.6.1, with our DFT code for the band gap and the permittivities, and pydefect 0.10.1 for the correction", "known_error": "This sort of defect wasn't checked systematically, but donors' levels deeper than 0.1 eV were 0.3 eV from measured ones on average, and anion vacancies' 0.5 eV."}, "notes": ["Charges from +3 to −3 were calculated, in a supercell of 64 atoms whose images lie 9.7 Å apart. There, at one mean-value k-point, away from Γ, VASP relaxed 24 defect structures with PBEsol, and then, with r²SCAN, the best at each charge that the defect held. A relaxation stops, often at its first step in the second functional, once it is predicted to gain under 4 meV more in the first or 8 meV in the second, and that gain is counted. One that runs out of steps may have up to 50 meV left. The size correction (after Kumagai and Oba) uses a static permittivity of 8.1 to 9.4 by axis.", "Each charge's spin was chosen in PBEsol, at a k-point that splits degenerate levels, so a higher one may be the true one. Only its likeliest places were calculated, so a lower one may have been missed. Only the nearest neighbours are listed, so longer bonds may be left out.", "The remaining notes are on the crystal's structure and ground state.", "The gap in r²SCAN is typically 20 to 30% too narrow, by our tests."], "caution": "Some of these results are doubtful; see the notes after them.", "values": {"host_band_gap_eV": 4.96, "stable_charges": [2, 1, 0, -1], "transition_levels": [{"charges": "+2/+1", "above_valence_band_eV": 0.34, "below_conduction_band_eV": 4.62}, {"charges": "+1/0", "above_valence_band_eV": 2.12, "below_conduction_band_eV": 2.84}, {"charges": "0/-1", "above_valence_band_eV": 2.54, "below_conduction_band_eV": 2.43}]}, "structure": {"cell": {"a": 6.248, "b": 5.41, "c": 5.039}, "sites": [["Ga", "2a", 0, 0.1661, 0], ["Al", "2a", 0, 0.8314, 0.4996], ["Al", "4b", 0.2499, 0.3339, 0.4995], ["N", "2a", 0, 0.1651, 0.3899], ["N", "2a", 0, 0.8248, 0.876], ["N", "4b", 0.2444, 0.6631, 0.3758]], "relaxed_in": "r²SCAN", "starting_structure": "a calculated one from the Alexandria database"}, "ground_state": {"method": "r²SCAN", "program": "our DFT code", "energy_above_hull_meV_per_atom": 2, "magnetic_order": "none"}, "notes_on_the_results": {"notes": ["VASP then ran HSE06 on five of the defect's structures and on the perfect cell, with the atoms held. Those are the states that were stable in r²SCAN or might become so, and the hybrid hasn't tested any other charge. The valence-band top is the perfect cell's highest level, moved by r²SCAN's step from its k-point to the true top, and the gap of 5.0 eV is HSE06's by our DFT code.", "As the Fermi level rises through the gap, the defect's charge goes from +2 to +1, then 0, then −1. (+2/+1) lies 0.34 eV above the valence-band top and 4.62 eV below the conduction-band bottom. (+1/0) lies 2.12 eV above the valence-band top and 2.84 eV below the conduction-band bottom. (0/−1) lies 2.54 eV above the valence-band top and 2.43 eV below the conduction-band bottom.", "Counting from the valence-band top, the study from r²SCAN's energies, in the same gap, has (+2/+1) at 0.47 eV; (+1/0) at 2.25 eV; (0/−1) at 2.58 eV.", "At a charge of −1, it has 1 N at 1.50 Å and 1 Ga at 1.80 Å. At a charge of 0, with one unpaired electron and 57% of the atoms' spin on one N, it has 1 N at 1.39 Å. At a charge of +1, with two unpaired electrons and 81% of the atoms' spin on two N, it has 1 N at 1.30 Å. At a charge of +2, with one unpaired electron and 77% of the atoms' spin on two N, it has 1 N at 1.21 Å.", "At a charge of +1, HSE06 leaves a force of 1.9 eV/Å, net of any in the perfect cell, on an atom, so that state might gain up to some tenths of an eV by relaxing.", "HSE06 often makes so wide a gap too narrow, by a few tenths of an eV or, in the widest, by over 2 eV, so levels may lie further from one edge or both than is given, and one just inside the true gap may be missed."]}, "run_times": {"this_property": ["Our DFT code, r²SCAN single point (16 atoms, 54 k-points): 5 s on 4 vCPUs (AMD EPYC).", "Our DFT code, HSE06 single point (16 atoms, 36 k-points): 19 s on 16 vCPUs (AMD EPYC).", "Our DFT code, r²SCAN single point with band energies (16 atoms, 108 k-points, bands at 4 k-points): 7 s on 4 vCPUs (AMD EPYC).", "Our DFT code, r²SCAN DFPT Γ-point phonons, permittivity and Born charges with their ground state (16 atoms, 54 k-points, further k-points of its own for the field's response): 25 s on 16 vCPUs (AMD EPYC).", "pydefect, finite-size charge corrections, 32 runs: 2 to 3 s each on 4 vCPUs (AMD EPYC), summing to 72 s.", "Its runs, timed or not, include those on the perfect crystal, and the semilocal search for the defect's structures."]}}